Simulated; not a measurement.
{"formula": "Na2InCl5", "space_group": "Cmcm", "property": "spin–orbit splittings at the band edges", "method": {"name": "r²SCAN with spin–orbit coupling", "program": "dft", "known_error": "In our tests on 11 semiconductors with no atom heavier than tellurium, r²SCAN's split-off energies were typically 5% under the measured ones (in Carrier and Wei, arXiv:cond-mat/0403409), while its gaps are usually too narrow, and its spin splittings have had only one test against measurement (Sakano et al., arXiv:1205.3005)."}, "notes": ["The bands, and so the gap, were made self-consistent with spin–orbit coupling, with no atom moved.", "The crystal has an inversion, which with time reversal keeps every level twofold, so no band's spins are split.", "Coordinates of k are in the reciprocal axes of the conventional cell.", "The remaining notes are on the crystal's structure and ground state.", "The gap of a halide in r²SCAN+rVV10 is typically 25 to 35% too narrow, by our tests."], "structure": {"cell": {"a": 5.311, "b": 13.129, "c": 12.726}, "sites": [["Na", "8f", 0, 0.1533, 0.0711], ["In", "4c", 0, 0.8142, 0.25], ["Cl", "4c", 0, 0.2867, 0.25], ["Cl", "8f", 0, 0.0535, 0.6155], ["Cl", "8f", 0, 0.3149, 0.6037]], "relaxed_in": "r²SCAN+rVV10", "starting_structure": "a calculated one from the Alexandria database"}, "values": {"r²SCAN_gap_without_the_coupling_eV": 3.53, "r²SCAN_gap_with_the_coupling_eV": 3.53, "valence_top_at": "zone-boundary point k = (0, 1, 0)", "conduction_bottom_at": "Γ", "valence_spin_splitting_meV": 0, "valence_spin_splitting_coefficient_α_eV_Å": 0, "conduction_spin_splitting_meV": 0, "conduction_spin_splitting_coefficient_α_eV_Å": 0}, "ground_state": {"method": "r²SCAN+rVV10", "program": "dft", "energy_above_hull_meV_per_atom": 55, "magnetic_order": "none"}, "notes_on_the_results": {"notes": ["Without the coupling, neither edge is a threefold level that lies clear of the other bands, so no split-off energy is given."]}, "run_times": {"this_property": ["r²SCAN single point, 2 runs (16 atoms): 15 s (24 k-points) and 18 s (80 k-points) on 4 vCPUs (Intel Xeon).", "r²SCAN single point with band energies (16 atoms, 24 k-points, bands at 49 k-points): 5 s on 16 vCPUs (AMD EPYC).", "r²SCAN single point with band energies (16 atoms, 24 k-points, bands at 14 k-points): 21 s on 4 vCPUs (Intel Xeon).", "r²SCAN+SOC single point with band energies (16 atoms, 24 k-points, with a search for the band edges over many further k-points): 19 s on 16 vCPUs (Intel Xeon).", "Together these used 10 vCPU-minutes."]}}